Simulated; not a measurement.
{"formula": "CH8N10", "space_group": "P-1", "property": "band gap", "method": {"name": "HSE06, without phonons or spin–orbit coupling, but for the values that name the coupling", "program": "dft", "known_error": "In our tests on crystals of molecules or rare-gas atoms, HSE06's gap was 2 to 4.6 eV narrower than our G₀W₀'s and 3.8 narrower than one measured band gap, though 0.3 above one edge of absorption."}, "notes": ["Coordinates of k are in the reciprocal axes of the conventional cell."], "values": {"band_gap_eV": 6.25, "gap_type": "indirect, but nearly direct", "valence_top_at": "zone-boundary point k = (0, 0.5, 0)", "conduction_bottom_at": "zone-boundary point k = (0, 0.5, 0.5)", "least_direct_gap_eV": 6.26, "least_direct_gap_at": "zone-boundary point k = (0, 0.5, 0.5)", "band_gap_with_spin_orbit_eV": 6.25}, "structure": {"cell": {"a": 6.068, "b": 7.525, "c": 8.459, "alpha": 70.12, "beta": 85.81, "gamma": 69.84}, "sites": [["C", "2i", 0.0318, 0.2267, 0.4507], ["H", "2i", 0.0235, 0.7606, 0.7882], ["H", "2i", 0.1651, 0.0911, 0.8158], ["H", "2i", 0.2154, 0.3044, 0.7359], ["H", "2i", 0.224, 0.6311, 0.4277], ["H", "2i", 0.3199, 0.6238, 0.6226], ["H", "2i", 0.3459, 0.9674, 0.2455], ["H", "2i", 0.3625, 0.0891, 0.5625], ["H", "2i", 0.3731, 0.191, 0.1996], ["N", "2i", 0.0887, 0.1647, 0.3176], ["N", "2i", 0.1225, 0.2234, 0.7169], ["N", "2i", 0.1898, 0.6683, 0.5333], ["N", "2i", 0.1955, 0.1809, 0.5684], ["N", "2i", 0.1972, 0.6757, 0.9881], ["N", "2i", 0.274, 0.8132, 0.0036], ["N", "2i", 0.284, 0.5097, 0.1163], ["N", "2i", 0.3288, 0.0807, 0.2909], ["N", "2i", 0.409, 0.7321, 0.142], ["N", "2i", 0.4148, 0.5444, 0.2118]], "relaxed_in": "r²SCAN+rVV10", "starting_structure": "a measured one from the Crystallography Open Database"}, "ground_state": {"method": "r²SCAN+rVV10", "program": "dft", "energy_above_hull_meV_per_atom": 244, "band_gap_eV": 4.91, "magnetic_order": "none"}, "notes_on_the_results": {"notes": ["Spin–orbit coupling doesn't change the gap in r²SCAN on this structure, and so is taken not to change HSE06's.", "The remaining notes are on the crystal's structure and ground state.", "Its volume ends 6% smaller than in the measured structure from which it began. The calculation leaves out thermal and zero-point expansion."]}, "run_times": {"this_property": ["HSE06 single point with band energies (38 atoms, 18 k-points, bands at 7 k-points): 15 s on 16 vCPUs (AMD EPYC).", "r²SCAN single point, 2 runs (38 atoms): 4 s (36 k-points) and 11 s (120 k-points) on 16 vCPUs (AMD EPYC).", "r²SCAN single point with band energies, 2 runs (38 atoms, 36 k-points): 10 s (bands at 110 k-points) and 10 s (bands at 46 k-points) on 16 vCPUs (AMD EPYC).", "r²SCAN+SOC single point with band energies (38 atoms, 36 k-points, with a search for the band edges over many further k-points): 13 s on 16 vCPUs (AMD EPYC).", "Together these used 17 vCPU-minutes.", "Of these, the runs added for a study of the band edges with spin–orbit coupling (methods run: r²SCAN, r²SCAN+SOC) used 13 vCPU-minutes.", "A calculation may also rest on runs that weren't added for it."]}}